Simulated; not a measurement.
{"material": "β-Al₀.₂₅In₀.₅Ga₁.₂₅O₃/β-Al₀.₅In₀.₅GaO₃ on β-Ga₂O₃(010)", "family": "junctions of β-Ga₂O₃'s alloys", "design": {"substrate": "beta-Ga2O3", "face": "010", "first": "beta-Al0.25In0.5Ga1.25O3", "second": "beta-Al0.5In0.5GaO3"}, "junction": "β-Al₀.₂₅In₀.₅Ga₁.₂₅O₃/β-Al₀.₅In₀.₅GaO₃ on β-Ga₂O₃(010)", "structure": "β-gallia", "substrate": "β-Ga₂O₃", "face": "(010)", "method": {"program": "dft", "version": "0.2.0 for most permittivities and relaxations of superlattices", "settings": "PAW at 520 eV. Each layer is relaxed in r²SCAN as a strained bulk crystal. Its band edges are those of a dielectric-dependent hybrid, which is PBE0 with its share of exact exchange set once to the inverse of the layer's electronic permittivity in r²SCAN. r²SCAN adds the shifts from a finer k-mesh and from spin–orbit coupling. The potentials at the atoms of an r²SCAN superlattice line up the two layers, whose middles are held while the interfaces relax, and the barriers are the mean of its two interfaces'."}, "check_against_measurements": {"summary": "The barrier for electrons was compared with 10 measured junctions of β-(Al,Ga)₂O₃ on β-Ga₂O₃ (Bhuiyan et al., 2020, 2021 and 2023; Wakabayashi et al., 2018), each a valence offset from photoemission plus measured gaps, with up to 52% Al, which was rounded to eighths. Its mean error was 0.07 eV in a value and 0.12 eV in a change between two junctions, but nine of the ten come from one laboratory and are uncertain by 0.15 to 0.2 eV, and four are on (100), which isn't offered here since its calculated value depends by up to 0.2 eV on where the alloy's cell is cut. The barrier for holes, on which the type of alignment rests, failed its check, and the face's effect, alloys with In or more Al, other substrates and the gaps are unchecked.", "properties": {"barrier for electrons": {"bar": "met", "least_change_taken_as_resolved": "0.2 eV"}}, "failed": {"barrier for holes": "an error in a change of 0.133 eV, against a bar of 0.06 and 0.125 for predicting no change"}}, "warnings": "An alloy is one small ordered cell, the interfaces are undoped, and the atoms don't vibrate. Whether a layer could be grown, or would relax its strain, separate or take another structure, is untested.", "definitions": "The barrier for electrons is the second layer's conduction edge less the first's, and that for holes is the first's valence edge less the second's. Of the four methods, the last is the result, and the only one that the check against measurements speaks of. The substrate only sets the lattice in the plane. Strain is positive under tension, against a lattice that in an alloy is interpolated linearly between calculated ones.", "barriers_from_the_first_layer_into_the_second_eV": {"r²SCAN": {"electrons": 0.163, "holes": -0.109}, "HSE06": {"electrons": 0.147, "holes": -0.108}, "dielectric-dependent hybrid": {"electrons": 0.172, "holes": -0.063}, "that hybrid with spin–orbit coupling": {"electrons": 0.172, "holes": -0.063}}, "calculated_alignment": "between straddling and staggered, as one barrier is under 0.1 eV", "layers": [{"material": "β-Al₀.₂₅In₀.₅Ga₁.₂₅O₃", "is_an_ordered_model_of_an_alloy": true, "strains_along_the_cell_vectors_in_the_plane_percent": [-1.38, -2.45], "principal_strains_in_the_plane_percent": [-3.1, -1.11], "strain_along_the_growth_percent": 1.56, "mean_bonds_A": {"In–O": 2.13, "Al–O": 1.965, "Ga–O": 2.013, "Ga–O in tetrahedra": 1.839}, "electronic_permittivity_r2scan": 3.72, "share_of_exact_exchange": 0.269, "orbitals_of_the_edges_r2scan": {"valence": {"O 2p": 0.985, "Ga 3d": 0.011}, "conduction": {"O 2s": 0.292, "O 2p": 0.061, "In 5s": 0.196, "In 5p": 0.008, "Al 3s": 0.04, "Ga 4s": 0.389, "Ga 4p": 0.012}}, "gap_eV": {"r²SCAN": 2.587, "HSE06": 3.676, "dielectric-dependent hybrid": 4.58, "that hybrid with spin–orbit coupling": 4.582}, "structure_before_relaxing_A": {"symbols": ["O", "O", "O", "O", "O", "O", "O", "O", "O", "O", "O", "O", "In", "In", "Al", "Ga", "Ga", "Ga", "Ga", "Ga"], "cell": [[5.809, 0.0, 0.0], [-2.925066, 11.899769, 0.0], [0.0, 0.0, 3.157062]], "positions": [[0.156354, 1.963462, 0.0], [2.764431, 2.05866, 0.0], [0.04208, 5.902285, 0.0], [2.841854, 5.997484, 0.0], [0.119503, 9.841109, 0.0], [2.72758, 9.936307, 0.0], [4.304387, 0.047599, 1.578531], [1.582036, 3.891225, 1.578531], [4.190113, 3.986423, 1.578531], [-1.306179, 7.913346, 1.578531], [1.301898, 8.008545, 1.578531], [-1.420453, 11.85217, 1.578531], [2.990452, 4.045922, 0.0], [-0.106518, 7.853848, 0.0], [1.356015, 1.903963, 1.578531], [1.527919, 9.995806, 1.578531], [4.354899, 1.070979, 0.0], [-1.470965, 10.82879, 0.0], [-0.008432, 4.878905, 1.578531], [2.892366, 7.020864, 1.578531]]}, "structure_after_relaxing_A": {"symbols": ["O", "O", "O", "O", "O", "O", "O", "O", "O", "O", "O", "O", "In", "In", "Al", "Ga", "Ga", "Ga", "Ga", "Ga"], "cell": [[5.809, 0.0, 0.0], [-2.925066, 11.899769, 0.0], [0.0, 0.0, 3.165765]], "positions": [[0.203464, 1.845783, -0.0], [2.67586, 1.873616, 0.0], [0.049843, 5.74516, -0.0], [2.825002, 6.118782, 0.0], [0.179458, 10.02687, -0.0], [2.751245, 10.048528, -0.0], [4.339961, 0.11527, 1.582882], [1.483257, 3.700347, 1.582882], [4.283417, 3.840409, 1.582882], [-1.41233, 8.013077, 1.582882], [1.376556, 8.134524, 1.582882], [-1.459439, 11.873457, 1.582882], [2.944301, 4.003379, 0.0], [-0.081469, 7.884607, -0.0], [1.30467, 1.785459, 1.582882], [1.595114, 10.135021, 1.582882], [4.351385, 1.062431, 0.0], [-1.442604, 10.926703, -0.0], [0.000137, 4.782432, 1.582882], [2.871512, 7.081836, 1.582882]]}}, {"material": "β-Al₀.₅In₀.₅GaO₃", "is_an_ordered_model_of_an_alloy": true, "strains_along_the_cell_vectors_in_the_plane_percent": [-0.99, -2.02], "principal_strains_in_the_plane_percent": [-2.65, -0.72], "strain_along_the_growth_percent": 1.16, "mean_bonds_A": {"In–O": 2.128, "Al–O": 1.963, "Ga–O in tetrahedra": 1.84}, "electronic_permittivity_r2scan": 3.62, "share_of_exact_exchange": 0.276, "orbitals_of_the_edges_r2scan": {"valence": {"O 2p": 0.985, "Ga 3d": 0.01}, "conduction": {"O 2s": 0.281, "O 2p": 0.092, "In 5s": 0.213, "In 5p": 0.013, "Al 3s": 0.073, "Ga 4s": 0.316, "Ga 4p": 0.01}}, "gap_eV": {"r²SCAN": 2.641, "HSE06": 3.714, "dielectric-dependent hybrid": 4.69, "that hybrid with spin–orbit coupling": 4.691}, "structure_before_relaxing_A": {"symbols": ["O", "O", "O", "O", "O", "O", "O", "O", "O", "O", "O", "O", "In", "In", "Al", "Al", "Ga", "Ga", "Ga", "Ga"], "cell": [[5.809, 0.0, 0.0], [-2.925066, 11.899769, 0.0], [0.0, 0.0, 3.131851]], "positions": [[0.156354, 1.963462, 0.0], [2.764431, 2.05866, 0.0], [0.04208, 5.902285, 0.0], [2.841854, 5.997484, 0.0], [0.119503, 9.841109, 0.0], [2.72758, 9.936307, 0.0], [4.304387, 0.047599, 1.565926], [1.582036, 3.891225, 1.565926], [4.190113, 3.986423, 1.565926], [-1.306179, 7.913346, 1.565926], [1.301898, 8.008545, 1.565926], [-1.420453, 11.85217, 1.565926], [2.990452, 4.045922, 0.0], [-0.106518, 7.853848, 0.0], [1.356015, 1.903963, 1.565926], [1.527919, 9.995806, 1.565926], [4.354899, 1.070979, 0.0], [-1.470965, 10.82879, 0.0], [-0.008432, 4.878905, 1.565926], [2.892366, 7.020864, 1.565926]]}, "structure_after_relaxing_A": {"symbols": ["O", "O", "O", "O", "O", "O", "O", "O", "O", "O", "O", "O", "In", "In", "Al", "Al", "Ga", "Ga", "Ga", "Ga"], "cell": [[5.809, 0.0, 0.0], [-2.925066, 11.899769, 0.0], [0.0, 0.0, 3.135835]], "positions": [[0.190585, 1.823605, 0.0], [2.680949, 1.862334, 0.0], [0.062675, 5.76862, 0.0], [2.821259, 6.131149, 0.0], [0.202985, 10.037435, 0.0], [2.693349, 10.076164, 0.0], [4.340293, 0.046621, 1.567917], [1.477548, 3.692052, 1.567917], [4.28986, 3.853941, 1.567917], [-1.405926, 8.045828, 1.567917], [1.406386, 8.207717, 1.567917], [-1.456359, 11.853148, 1.567917], [2.943227, 3.998786, 0.0], [-0.059293, 7.900984, 0.0], [1.302342, 1.763107, 1.567917], [1.581592, 10.136662, 1.567917], [4.345082, 1.014422, 0.0], [-1.461148, 10.885347, 0.0], [0.007093, 4.787312, 1.567917], [2.876841, 7.112457, 1.567917]]}}], "superlattice": {"thicknesses_A": {"β-Al₀.₂₅In₀.₅Ga₁.₂₅O₃": 11.1, "β-Al₀.₅In₀.₅GaO₃": 11.0}, "atoms_held": [2, 5, 9, 12, 16, 19, 22, 25, 29, 32, 36, 39, 44, 47, 50, 53, 58, 61, 64, 67, 71, 74, 78, 81, 85, 88, 93, 96, 100, 103, 107, 110, 113, 116, 121, 124, 127, 130, 135, 138], "structure_before_relaxing_A": {"symbols": ["O", "O", "O", "O", "O", "O", "O", "O", "O", "O", "O", "O", "O", "O", "O", "O", "O", "O", "O", "O", "O", "O", "O", "O", "O", "O", "O", "O", "O", "O", "O", "O", "O", "O", "O", "O", "O", "O", "O", "O", "O", "O", "In", "In", "In", "In", "In", "In", "In", "Al", "Al", "Al", "Ga", "Ga", "Ga", "Ga", "Ga", "Ga", "Ga", "Ga", "Ga", "Ga", "Ga", "Ga", "Ga", "Ga", "Ga", "Ga", "Ga", "Ga", "O", "O", "O", "O", "O", "O", "O", "O", "O", "O", "O", "O", "O", "O", "O", "O", "O", "O", "O", "O", "O", "O", "O", "O", "O", "O", "O", "O", "O", "O", "O", "O", "O", "O", "O", "O", "O", "O", "O", "O", "O", "O", "In", "In", "In", "In", "In", "In", "In", "Al", "Al", "Al", "Al", "Al", "Al", "Al", "Ga", "Ga", "Ga", "Ga", "Ga", "Ga", "Ga", "Ga", "Ga", "Ga", "Ga", "Ga", "Ga", "Ga"], "cell": [[5.809, 0.0, 0.0], [-2.925066, 11.899769, 0.0], [0.0, 0.0, 22.0556]], "positions": [[0.203464, 1.845783, 0.0], [0.203464, 1.845783, 3.165765], [0.203464, 1.845783, 6.33153], [0.203464, 1.845783, 9.497295], [2.67586, 1.873616, 3.165765], [2.67586, 1.873616, 6.33153], [2.67586, 1.873616, 9.497295], [0.049843, 5.74516, 0.0], [0.049843, 5.74516, 3.165765], [0.049843, 5.74516, 6.33153], [0.049843, 5.74516, 9.497295], [2.825002, 6.118782, 3.165765], [2.825002, 6.118782, 6.33153], [2.825002, 6.118782, 9.497295], [0.179458, 10.02687, 0.0], [0.179458, 10.02687, 3.165765], [0.179458, 10.02687, 6.33153], [0.179458, 10.02687, 9.497295], [2.751245, 10.048528, 3.165765], [2.751245, 10.048528, 6.33153], [2.751245, 10.048528, 9.497295], [4.339961, 0.11527, 1.582882], [4.339961, 0.11527, 4.748647], [4.339961, 0.11527, 7.914412], [1.483257, 3.700347, 1.582882], [1.483257, 3.700347, 4.748647], [1.483257, 3.700347, 7.914412], [1.483257, 3.700347, 11.080177], [4.283417, 3.840409, 1.582882], [4.283417, 3.840409, 4.748647], [4.283417, 3.840409, 7.914412], [-1.41233, 8.013077, 1.582882], [-1.41233, 8.013077, 4.748647], [-1.41233, 8.013077, 7.914412], [-1.41233, 8.013077, 11.080177], [1.376556, 8.134524, 1.582882], [1.376556, 8.134524, 4.748647], [1.376556, 8.134524, 7.914412], [-1.459439, 11.873457, 1.582882], [-1.459439, 11.873457, 4.748647], [-1.459439, 11.873457, 7.914412], [-1.459439, 11.873457, 11.080177], [2.944301, 4.003379, 0.0], [2.944301, 4.003379, 3.165765], [2.944301, 4.003379, 6.33153], [2.944301, 4.003379, 9.497295], [-0.081469, 7.884607, 3.165765], [-0.081469, 7.884607, 6.33153], [-0.081469, 7.884607, 9.497295], [1.30467, 1.785459, 1.582882], [1.30467, 1.785459, 4.748647], [1.30467, 1.785459, 7.914412], [1.595114, 10.135021, 1.582882], [1.595114, 10.135021, 4.748647], [1.595114, 10.135021, 7.914412], [1.595114, 10.135021, 11.080177], [4.351385, 1.062431, 0.0], [4.351385, 1.062431, 3.165765], [4.351385, 1.062431, 6.33153], [4.351385, 1.062431, 9.497295], [-1.442604, 10.926703, 3.165765], [-1.442604, 10.926703, 6.33153], [-1.442604, 10.926703, 9.497295], [0.000137, 4.782432, 1.582882], [0.000137, 4.782432, 4.748647], [0.000137, 4.782432, 7.914412], [2.871512, 7.081836, 1.582882], [2.871512, 7.081836, 4.748647], [2.871512, 7.081836, 7.914412], [2.871512, 7.081836, 11.080177], [0.190585, 1.823605, 12.648095], [0.190585, 1.823605, 15.78393], [0.190585, 1.823605, 18.919765], [2.680949, 1.862334, 12.648095], [2.680949, 1.862334, 15.78393], [2.680949, 1.862334, 18.919765], [2.680949, 1.862334, 0.0], [0.062675, 5.76862, 12.648095], [0.062675, 5.76862, 15.78393], [0.062675, 5.76862, 18.919765], [2.821259, 6.131149, 12.648095], [2.821259, 6.131149, 15.78393], [2.821259, 6.131149, 18.919765], [2.821259, 6.131149, 0.0], [0.202985, 10.037435, 12.648095], [0.202985, 10.037435, 15.78393], [0.202985, 10.037435, 18.919765], [2.693349, 10.076164, 12.648095], [2.693349, 10.076164, 15.78393], [2.693349, 10.076164, 18.919765], [2.693349, 10.076164, 0.0], [4.340293, 0.046621, 11.080177], [4.340293, 0.046621, 14.216012], [4.340293, 0.046621, 17.351847], [4.340293, 0.046621, 20.487682], [1.477548, 3.692052, 14.216012], [1.477548, 3.692052, 17.351847], [1.477548, 3.692052, 20.487682], [4.28986, 3.853941, 11.080177], [4.28986, 3.853941, 14.216012], [4.28986, 3.853941, 17.351847], [4.28986, 3.853941, 20.487682], [-1.405926, 8.045828, 14.216012], [-1.405926, 8.045828, 17.351847], [-1.405926, 8.045828, 20.487682], [1.406386, 8.207717, 11.080177], [1.406386, 8.207717, 14.216012], [1.406386, 8.207717, 17.351847], [1.406386, 8.207717, 20.487682], [-1.456359, 11.853148, 14.216012], [-1.456359, 11.853148, 17.351847], [-1.456359, 11.853148, 20.487682], [2.943227, 3.998786, 12.648095], [2.943227, 3.998786, 15.78393], [2.943227, 3.998786, 18.919765], [-0.059293, 7.900984, 12.648095], [-0.059293, 7.900984, 15.78393], [-0.059293, 7.900984, 18.919765], [-0.059293, 7.900984, 0.0], [1.302342, 1.763107, 11.080177], [1.302342, 1.763107, 14.216012], [1.302342, 1.763107, 17.351847], [1.302342, 1.763107, 20.487682], [1.581592, 10.136662, 14.216012], [1.581592, 10.136662, 17.351847], [1.581592, 10.136662, 20.487682], [4.345082, 1.014422, 12.648095], [4.345082, 1.014422, 15.78393], [4.345082, 1.014422, 18.919765], [-1.461148, 10.885347, 12.648095], [-1.461148, 10.885347, 15.78393], [-1.461148, 10.885347, 18.919765], [-1.461148, 10.885347, 0.0], [0.007093, 4.787312, 11.080177], [0.007093, 4.787312, 14.216012], [0.007093, 4.787312, 17.351847], [0.007093, 4.787312, 20.487682], [2.876841, 7.112457, 14.216012], [2.876841, 7.112457, 17.351847], [2.876841, 7.112457, 20.487682]]}, "structure_after_relaxing_A": {"symbols": ["O", "O", "O", "O", "O", "O", "O", "O", "O", "O", "O", "O", "O", "O", "O", "O", "O", "O", "O", "O", "O", "O", "O", "O", "O", "O", "O", "O", "O", "O", "O", "O", "O", "O", "O", "O", "O", "O", "O", "O", "O", "O", "In", "In", "In", "In", "In", "In", "In", "Al", "Al", "Al", "Ga", "Ga", "Ga", "Ga", "Ga", "Ga", "Ga", "Ga", "Ga", "Ga", "Ga", "Ga", "Ga", "Ga", "Ga", "Ga", "Ga", "Ga", "O", "O", "O", "O", "O", "O", "O", "O", "O", "O", "O", "O", "O", "O", "O", "O", "O", "O", "O", "O", "O", "O", "O", "O", "O", "O", "O", "O", "O", "O", "O", "O", "O", "O", "O", "O", "O", "O", "O", "O", "O", "O", "In", "In", "In", "In", "In", "In", "In", "Al", "Al", "Al", "Al", "Al", "Al", "Al", "Ga", "Ga", "Ga", "Ga", "Ga", "Ga", "Ga", "Ga", "Ga", "Ga", "Ga", "Ga", "Ga", "Ga"], "cell": [[5.809, 0.0, 0.0], [-2.925066, 11.899769, 0.0], [0.0, 0.0, 22.0556]], "positions": [[0.19636, 1.834574, 0.003154], [0.204918, 1.839372, 3.16365], [0.203464, 1.845783, 6.33153], [0.205808, 1.839052, 9.495406], [2.676005, 1.86924, 3.164485], [2.67586, 1.873616, 6.33153], [2.676276, 1.868236, 9.494111], [0.053719, 5.755642, 0.017071], [0.053823, 5.751846, 3.170882], [0.049843, 5.74516, 6.33153], [0.054038, 5.751718, 9.487482], [2.82971, 6.117997, 3.166512], [2.825002, 6.118782, 6.33153], [2.831821, 6.118037, 9.491326], [0.190926, 10.030982, -0.050558], [0.180757, 10.026962, 3.16597], [0.179458, 10.02687, 6.33153], [0.184494, 10.025033, 9.488833], [2.752568, 10.047213, 3.162018], [2.751245, 10.048528, 6.33153], [2.755748, 10.043282, 9.495148], [4.336947, 0.107279, 1.584975], [4.339961, 0.11527, 4.748647], [4.342168, 0.114772, 7.911392], [1.479959, 3.695238, 1.586956], [1.483257, 3.700347, 4.748647], [1.482138, 3.698709, 7.912381], [1.482618, 3.695543, 11.06907], [4.285055, 3.845555, 1.592461], [4.283417, 3.840409, 4.748647], [4.285426, 3.838039, 7.910768], [-1.413045, 8.030774, 1.58222], [-1.41233, 8.013077, 4.748647], [-1.413312, 8.016299, 7.911118], [-1.412751, 8.037309, 11.073262], [1.383248, 8.142685, 1.585412], [1.376556, 8.134524, 4.748647], [1.377906, 8.133092, 7.910508], [-1.463384, 11.856366, 1.574644], [-1.459439, 11.873457, 4.748647], [-1.458699, 11.871841, 7.912531], [-1.458802, 11.854524, 11.079826], [2.943641, 4.001022, 0.014113], [2.941923, 3.998877, 3.168668], [2.944301, 4.003379, 6.33153], [2.943589, 3.999189, 9.489437], [-0.08099, 7.892008, 3.166681], [-0.081469, 7.884607, 6.33153], [-0.079977, 7.890642, 9.490552], [1.303072, 1.772521, 1.577958], [1.30467, 1.785459, 4.748647], [1.304815, 1.782112, 7.912689], [1.610864, 10.13549, 1.565593], [1.595114, 10.135021, 4.748647], [1.596416, 10.135151, 7.916366], [1.61391, 10.132505, 11.090701], [4.347355, 1.038153, -0.007359], [4.351757, 1.057854, 3.164125], [4.351385, 1.062431, 6.33153], [4.352696, 1.059202, 9.493984], [-1.440659, 10.924971, 3.166191], [-1.442604, 10.926703, 6.33153], [-1.438081, 10.91968, 9.491403], [0.002405, 4.783546, 1.593542], [0.000137, 4.782432, 4.748647], [0.000206, 4.781905, 7.910427], [2.8776, 7.085679, 1.588882], [2.871512, 7.081836, 4.748647], [2.872751, 7.083929, 7.91097], [2.880932, 7.087082, 11.066456], [0.199075, 1.8324, 12.64841], [0.190585, 1.823605, 15.78393], [0.189945, 1.829092, 18.917997], [2.680819, 1.867639, 12.645729], [2.680949, 1.862334, 15.78393], [2.681363, 1.867309, 18.918197], [2.67752, 1.86765, 0.006711], [0.056074, 5.757841, 12.637797], [0.062675, 5.76862, 15.78393], [0.056972, 5.7612, 18.925557], [2.825149, 6.124051, 12.645464], [2.821259, 6.131149, 15.78393], [2.816844, 6.130532, 18.92014], [2.82098, 6.124477, 0.007135], [0.19557, 10.029929, 12.703447], [0.202985, 10.037435, 15.78393], [0.201145, 10.035922, 18.919365], [2.724516, 10.061624, 12.708464], [2.693349, 10.076164, 15.78393], [2.691147, 10.078109, 18.91474], [2.720132, 10.063548, -0.055548], [4.339717, 0.103762, 11.068381], [4.343122, 0.051663, 14.214538], [4.340293, 0.046621, 17.351847], [4.341188, 0.055084, 20.489399], [1.479303, 3.696021, 14.214878], [1.477548, 3.692052, 17.351847], [1.479982, 3.696147, 20.492251], [4.288311, 3.844639, 11.06388], [4.289373, 3.849907, 14.21268], [4.28986, 3.853941, 17.351847], [4.287238, 3.845774, 20.497248], [-1.404331, 8.030665, 14.217749], [-1.405926, 8.045828, 17.351847], [-1.404562, 8.026086, 20.488127], [1.385889, 8.142982, 11.069739], [1.402819, 8.198538, 14.217706], [1.406386, 8.207717, 17.351847], [1.401067, 8.19922, 20.488005], [-1.450934, 11.866158, 14.224895], [-1.456359, 11.853148, 17.351847], [-1.455035, 11.86743, 20.480579], [2.945998, 3.999868, 12.640549], [2.943227, 3.998786, 15.78393], [2.945197, 4.002085, 18.922881], [-0.067495, 7.891833, 12.644876], [-0.059293, 7.900984, 15.78393], [-0.059859, 7.893032, 18.920518], [-0.069258, 7.891546, 0.00861], [1.306787, 1.770836, 11.077045], [1.304884, 1.771754, 14.222732], [1.302342, 1.763107, 17.351847], [1.302938, 1.773762, 20.484218], [1.571022, 10.135165, 14.234211], [1.581592, 10.136662, 17.351847], [1.567751, 10.137302, 20.468201], [4.350368, 1.036031, 12.658266], [4.345082, 1.014422, 15.78393], [4.344867, 1.019202, 18.918089], [-1.447938, 10.90117, 12.660838], [-1.461148, 10.885347, 15.78393], [-1.462876, 10.88749, 18.920276], [-1.451557, 10.903148, -0.008018], [0.005395, 4.782362, 11.063975], [0.005283, 4.787336, 14.213221], [0.007093, 4.787312, 17.351847], [0.003113, 4.783034, 20.497782], [2.873738, 7.108872, 14.213325], [2.876841, 7.112457, 17.351847], [2.871341, 7.10769, 20.493061]]}}, "run_times": ["r²SCAN relaxation of a strained layer in the DFT code, 2 runs (20 atoms): 29 to 35 s each on 16 vCPUs (AMD EPYC).", "r²SCAN bands and permittivity of a strained layer in the DFT code, 2 runs (20 atoms): 294 to 620 s each on 16 vCPUs (AMD EPYC, Intel Xeon).", "r²SCAN, HSE06, dielectric-dependent hybrid and spin–orbit levels of a strained layer in the DFT code, 2 runs (20 atoms): 62 to 257 s each on 16 vCPUs (AMD EPYC, Intel Xeon).", "r²SCAN relaxation of the superlattice (140 atoms): 268 s on 16 vCPUs (Intel Xeon)."]}